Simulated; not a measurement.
{"formula": "Ca3Ag3Au2", "space_group": "P-62m", "property": "Mössbauer parameters", "of": {"nucleus": "197Au"}, "method": {"name": "r²SCAN", "program": "dft", "known_error": "Those of linear gold(I) were 11 to 38% too small, and those of square-planar gold(III) up to 1.9 mm/s off, most of all where the measured one is near zero."}, "notes": ["Spin–orbit coupling is left out, which can move the gradients at and beside Au. In our tests it moved some heavy elements' by next to nothing, and Bi's in Bi₂Se₃ by over half.", "The line was fitted to shifts from −1.47 to +2.45 mm/s, so one outside that range may be further off."], "values": {"sites": {"Au": {"isomer_shift_mm_per_s": null, "quadrupole_splitting_mm_per_s": 2.3, "Vzz_1e21_V_per_m2": 21.6, "asymmetry": 0, "Vzz_axis": "along c"}}}, "structure": {"cell": {"a": 7.345, "c": 4.005}, "sites": [["Ca", "3f", 0.3886, 0, 0], ["Ag", "3g", 0.7702, 0, 0.5], ["Au", "2d", "1/3", "2/3", 0.5]], "relaxed_in": "r²SCAN", "starting_structure": "a calculated one from the Alexandria database"}, "ground_state": {"method": "r²SCAN", "program": "dft", "energy_above_hull_meV_per_atom": 20, "magnetic_order": "none"}, "notes_on_the_results": {"notes": ["The parameters are for atoms at rest. Velocities are for the γ ray of 77.3 keV. The splitting has the sign of eQVzz, for the ground level's tabulated quadrupole moment Q of +547 mb (Stone, IAEA, INDC(NDS)-0833, 2021).", "At Au the isomer shift comes out as +6.70 mm/s.", "By Löwdin's projections in the DFT code, Au's d orbitals hold 9.71 electrons, and dxy + dx²−y² − (dxz + dyz)/2 − dz² is +0.01, with z along the axis of Vzz. These counts move charge from anions to cations, so they compare only between sites with like neighbours, and to about 0.03 electron. A positive imbalance makes Vzz more positive, but uneven p orbitals, which aren't counted, often outweigh it.", "The isomer shift is against a source in Pt, from the density at the nucleus by a straight line that is fitted to the measured shifts of 12 sites. It misses those by nearly a fifth of their range, so the shift isn't given as a value."]}, "run_times": {"this_property": ["r²SCAN single point with electric field gradients (8 atoms, 2,420 k-points): 3.2 min on 4 vCPUs (Intel Xeon).", "r²SCAN single point with electric field gradients on a coarser k-mesh as a check (8 atoms, 1,296 k-points): 86 s on 4 vCPUs (Intel Xeon).", "r²SCAN single point (8 atoms, 588 k-points): 26 s on 4 vCPUs (AMD EPYC).", "Together these used 20 vCPU-minutes."]}}